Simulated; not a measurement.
{"formula": "Sr3CoScO6", "space_group": "R-3c", "property": "band gap", "method": {"name": "HSE06, without phonons or spin–orbit coupling, but for the values that name the coupling", "program": "dft", "known_error": "In our tests on eight compounds of Cr, Fe, Co or Ni without moments, HSE06's gap was always wider than the measured one, by 0.5 to 2.3 eV, about as much as it lay above plain r²SCAN's."}, "notes": ["If this gap lies between the filled and the empty d levels of Co, HSE06 may overstate it, since in pyrite it sets such levels over 1 eV farther apart than GW does (Zhang and Jiang, 2021, Front. Chem. 9, 747972).", "HSE06's band edges were sought on its k-mesh, at points where the ground state's bands lie at or near their edges, and where its own levels pointed to a narrower gap. So a place that symmetry doesn't fix is usually taken from those bands, and is only rough.", "Coordinates of k are in the reciprocal axes of the conventional cell."], "values": {"band_gap_eV": 4.6, "gap_type": "indirect, but nearly direct", "valence_top_at": "Γ", "conduction_bottom_at": "near k = (0.46, 0, 0.24)", "least_direct_gap_eV": 4.62, "least_direct_gap_at": "Γ", "band_gap_with_spin_orbit_eV": 4.59}, "structure": {"cell": {"a": 9.62, "c": 10.743}, "sites": [["Sr", "18e", 0.3685, 0, 0.25], ["Co", "6b", 0, 0, 0], ["Sc", "6a", 0, 0, 0.25], ["O", "36f", 0.02, 0.1687, 0.3869]], "relaxed_in": "r²SCAN+U (U = 2.3 eV on Co)", "starting_structure": "a guess, made by putting other elements into another crystal's structure, and relaxing or resizing it with learned potentials"}, "ground_state": {"method": "r²SCAN+U", "program": "dft", "energy_above_hull_meV_per_atom": 0, "band_gap_eV": 3.23, "magnetic_order": "none"}, "notes_on_the_results": {"notes": ["The gap with spin–orbit coupling is HSE06's, less the 0.01 eV that the coupling takes from the gap in r²SCAN on this structure."]}, "run_times": {"this_property": ["HSE06 single point with band energies (22 atoms, 3×3×3 k-mesh, bands at 4 k-points): 36 s on 16 vCPUs (AMD EPYC).", "r²SCAN single point, 2 runs (22 atoms): 10 s (54 k-points) and 18 s (128 k-points) on 4 vCPUs (AMD EPYC).", "r²SCAN single point with band energies (22 atoms, 54 k-points, bands at 42 k-points): 8 s on 16 vCPUs (AMD EPYC).", "r²SCAN single point with band energies, 2 runs (22 atoms, 54 k-points): 12 s (bands at 12 k-points) and 21 s (bands at 26 k-points) on 4 vCPUs (AMD EPYC).", "r²SCAN+SOC single point with band energies (22 atoms, 54 k-points, with a search for the band edges over many further k-points): 15 s on 16 vCPUs (AMD EPYC).", "Together these used 20 vCPU-minutes.", "Of these, the runs added for a hybrid functional (methods run: HSE06) used 9.6 vCPU-minutes.", "Of these, the runs added for a study of the band edges with spin–orbit coupling (methods run: r²SCAN, r²SCAN+SOC) used 10 vCPU-minutes.", "A calculation may also rest on runs that weren't added for it."]}}